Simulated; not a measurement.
{"formula": "Ba2Pd4BiSb3", "space_group": "P-4m2", "property": "band gap", "method": {"name": "HSE06, without phonons or spin–orbit coupling, but for the values that name the coupling", "program": "dft", "known_error": "In our tests HSE06 closed several narrow gaps, of up to 0.3 eV, and an optical one of 0.75 eV. A zero can also be false where the real crystal has a lower symmetry."}, "values": {"band_gap_eV": 0.0, "band_gap_with_spin_orbit_eV": 0.0}, "structure": {"cell": {"a": 4.776, "c": 10.785}, "sites": [["Ba", "2g", 0, 0.5, 0.2417], ["Pd", "1a", 0, 0, 0], ["Pd", "1b", 0.5, 0.5, 0], ["Pd", "2g", 0, 0.5, 0.6308], ["Bi", "1c", 0.5, 0.5, 0.5], ["Sb", "1d", 0, 0, 0.5], ["Sb", "2g", 0, 0.5, 0.8799]], "relaxed_in": "r²SCAN+rVV10", "starting_structure": "a calculated one from the Alexandria database"}, "ground_state": {"method": "r²SCAN+rVV10", "program": "dft", "energy_above_hull_meV_per_atom": 2, "band_gap_eV": 0.0, "band_gap_with_spin_orbit_eV": 0.0, "magnetic_order": "none"}, "notes_on_the_results": {"notes": ["When HSE06 is made self-consistent with spin–orbit coupling, there is still no gap."]}, "run_times": {"this_property": ["HSE06 single point with band energies (10 atoms, 64 k-points, bands at 5 k-points): 45 s on 16 vCPUs (AMD EPYC).", "r²SCAN+SOC single point with band energies (10 atoms, 100 k-points, with a search for the band edges over many further k-points): 48 s on 16 vCPUs (AMD EPYC).", "HSE06+SOC single point with band energies (10 atoms, 64 k-points, bands at 2 k-points): 4.0 min on 32 vCPUs (AMD EPYC).", "r²SCAN single point, 2 runs (10 atoms): 10 s (75 k-points) and 25 s (384 k-points) on 4 vCPUs (AMD EPYC).", "r²SCAN single point with band energies (10 atoms, 192 k-points, bands at 101 k-points): 13 s on 16 vCPUs (AMD EPYC).", "Together these used 2.6 vCPU-hours."]}}